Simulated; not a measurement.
{"formula": "Rb2Yb2SbP", "space_group": "P4mm", "property": "relaxed structure and formation energy", "method": {"name": "r²SCAN+rVV10", "program": "our DFT code", "known_error": "On compounds with a large volume per atom in our tests, it missed measured formation enthalpies by 0.06 eV per atom and volumes by 1.7% on average. Its competing phases and elements may have used any of our builds. Put on one zero, their energies agreed within 0.13 meV per atom in nine of ten, but about one magnetic run in fifty ended in another state."}, "notes": ["A learned potential took the relaxation's first steps, and DFT finished it. No distortion of lower symmetry was looked for, except any that an order of spins or orbitals brings, so the crystal may be unstable against one.", "The hull is built from a list of measured and predicted phases of these elements, in the same method. Most of those were relaxed by a learned potential and then loosely by DFT, which in a few left the potential's cell as it was.", "A label such as Rb1 counts that element's sites, in the structure's order.", "The formation energy is relative to bcc Rb, fcc Yb, rhombohedral Sb and black P (measured enthalpies usually start from red P or else from white P, which lies higher).", "Our list of phases has no other structure of this formula, so none was compared.", "r²SCAN binds trivalent Yb too weakly, by about 0.6 eV for each Yb atom beyond its usual error, and divalent YbCl₂ by 0.4, in our tests against measurement.", "With spin–orbit coupling a gap in r²SCAN+rVV10 is usually too narrow, so it needn't be nearer the real one than the gap without."], "caution": "Some of these results are doubtful; see the notes after them.", "values": {"formation_energy_eV_per_atom": -0.925, "energy_above_hull_meV_per_atom": 103, "cohesive_energy_eV_per_atom": 3.01, "band_gap_eV": 0.2, "gap_is_direct": true, "least_direct_gap_eV": 0.2, "density_g_per_cm3": 5.23, "volume_Å3_per_atom": 35.46, "magnetic_order": "none", "formation_energy_with_spin_orbit_eV_per_atom": -0.907, "band_gap_with_spin_orbit_eV": 0.0, "states_at_fermi_level_with_spin_orbit_per_eV_per_atom": null, "dimensions_of_bonding": 3, "is_polar": true, "nearest_neighbours_Å": {"Yb–P": 2.86, "Yb–Sb": 3.1, "Rb–Sb": 3.57, "Rb–P": 3.69}, "neighbours": {"Rb1": "1 Sb at 3.57 Å, 4 Yb at 3.84 Å, 4 P at 3.92 Å and 4 Rb at 4.17 Å", "Rb2": "1 P at 3.69 Å, 4 Sb at 3.88 Å, 4 Yb at 4.11 Å and 4 Rb at 4.17 Å", "Yb": "2 P at 2.86 Å, 2 Sb at 3.10 Å, 4 Yb at 3.60 Å and 2 Rb at 3.84 Å", "Sb": "4 Yb at 3.10 Å and 5 Rb (1 at 3.57 and 4 at 3.88 Å) [1 more Rb at 4.65 Å]", "P": "4 Yb at 2.86 Å and 5 Rb (1 at 3.69 and 4 at 3.92 Å)"}, "lowest_mixture_of_other_formulas": [{"formula": "Yb4P3", "space_group": "I-43d", "share_of_atoms": 0.389, "formation_energy_eV_per_atom": -1.558, "structure_is_by_analogy": true}, {"formula": "RbYbSb", "space_group": "P4/nmm", "share_of_atoms": 0.333, "formation_energy_eV_per_atom": -0.921, "structure_is_by_analogy": true}, {"formula": "Rb3Sb", "space_group": "Fm-3m", "share_of_atoms": 0.222, "formation_energy_eV_per_atom": -0.517, "structure_is_from": "the Materials Project"}, {"formula": "Rb", "share_of_atoms": 0.056}], "energy_above_that_mixture_meV_per_atom": 103}, "structure": {"cell": {"a": 5.086, "c": 8.225}, "sites": [["Rb", "1a", 0, 0, 0], ["Rb", "1b", 0.5, 0.5, 0.2578], ["Yb", "2c", 0.5, 0, 0.6508], ["Sb", "1a", 0, 0, 0.4344], ["P", "1b", 0.5, 0.5, 0.809]], "relaxed_in": "r²SCAN+rVV10", "before_relaxation": {"source": "a calculated one from the Open Quantum Materials Database", "space_group": "P4mm", "cell": {"a": 5.178, "c": 8.28}, "sites": [["Rb", "1a", 0, 0, 0], ["Rb", "1b", 0.5, 0.5, 0.2663], ["Yb", "2c", 0.5, 0, 0.654], ["Sb", "1a", 0, 0, 0.4356], ["P", "1b", 0.5, 0.5, 0.815]]}}, "notes_on_the_results": {"notes": ["The values with spin–orbit coupling rest on a further run, with no atom moved. All the others leave it out. In our tests on six compounds, our DFT code and VASP differed by 0.01 eV per atom on average in the coupling's effect on the formation energy. The states vary steeply with energy near the Fermi level, so their average can be far from the density at that level itself.", "With a gap as narrow as this crystal's, r²SCAN+rVV10 can put the wrong valley lowest, as it does in Ge.", "No moments survive from a start with parallel spins.", "The band gap is direct, at M. The valence bands are as high at a point near k = (0.33, 0.02, 0.44), to within 0.01 eV. r²SCAN puts ytterbium's filled 4f states too high, so the real gap may be much wider than r²SCAN's. Here k is in the reciprocal axes of the conventional cell.", "With spin–orbit coupling it has no gap, as the valence and conduction bands touch."]}, "run_times": {"relaxation_and_ground_state": ["The learned potential PET-MAD, first guess at the structure, which DFT may not use (6 atoms): 12 s on 4 vCPUs (AMD EPYC).", "Our DFT code, r²SCAN+rVV10 single point, 5 runs (6 atoms): from 7 s (75 k-points, light settings) to 18 s (256 k-points) on 4 vCPUs (Intel Xeon), summing to 61 s.", "Our DFT code, r²SCAN+rVV10 relaxation, 2 runs (6 atoms): 15 s (192 k-points, 2 steps) and 23 s (96 k-points, 6 steps) on 4 vCPUs (Intel Xeon).", "Our DFT code, r²SCAN+rVV10 single point with band energies, 2 runs (6 atoms, 100 k-points): 24 s (bands at 28 k-points) and 25 s (bands at 65 k-points) on 4 vCPUs (Intel Xeon).", "Our DFT code, r²SCAN+rVV10+SOC single point with band energies (6 atoms, 75 k-points, bands at 11 k-points): 14 s on 16 vCPUs (Intel Xeon).", "Our DFT code, r²SCAN+rVV10+SOC single point with density of states (6 atoms, 108 k-points, 864-point k-mesh for the density of states): 33 s on 16 vCPUs (Intel Xeon).", "Together these used 23 vCPU-minutes."]}}